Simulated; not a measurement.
{"formula": "Ag4S2F3", "space_group": "C2/c", "property": "electric field gradients and quadrupole couplings", "method": {"name": "r²SCAN", "program": "dft", "known_error": "In our tests on 74 crystals, 83 quadrupole couplings of various elements lay typically 10% from the measured ones, and within 25% four times in five, though small ones can be far off."}, "notes": ["The gradients are for atoms at rest. Vzz is the tensor's principal value of largest size. A coupling is the size of eQVzz/h, for the isotope's tabulated quadrupole moment Q (Stone, IAEA, INDC(NDS)-0833, 2021). A site's number counts its element's sites in the structure's order.", "The remaining notes are on the crystal's structure and ground state.", "r²SCAN puts Cu's and Ag's filled d levels too high, so such a compound's gap is typically 1 to 2 eV too narrow, and can close."], "caution": "Some of these results are doubtful; see the notes after them.", "structure": {"cell": {"a": 14.749, "b": 5.418, "c": 7.23, "beta": 95.37}, "sites": [["Ag", "8f", 0.0588, 0.2178, 0.4449], ["Ag", "8f", 0.1546, 0.2877, 0.851], ["S", "8f", 0.2167, 0.1145, 0.5652], ["F", "4e", 0, 0.8523, 0.25], ["F", "8f", 0.0866, 0.363, 0.1225]], "relaxed_in": "r²SCAN", "starting_structure": "a calculated one from the Alexandria database"}, "values": {"sites": {"Ag1": {"Vzz_1e21_V_per_m2": 6.58, "asymmetry": 0.55}, "Ag2": {"Vzz_1e21_V_per_m2": 3.9, "asymmetry": 0.88}, "S": {"Vzz_1e21_V_per_m2": 18.3, "asymmetry": 0.42, "Vzz_axis": "towards a neighbouring S", "isotope": "33S", "quadrupole_coupling_size_MHz": 30.7, "highest_NQR_line_MHz": 15.8}, "F1": {"Vzz_1e21_V_per_m2": -2.6, "asymmetry": 0.4}, "F2": {"Vzz_1e21_V_per_m2": -4.19, "asymmetry": 0.77}}}, "ground_state": {"method": "r²SCAN", "program": "dft", "energy_above_hull_meV_per_atom": 15, "magnetic_order": "none"}, "notes_on_the_results": {"notes": ["By Löwdin's projections, S's p orbital along the axis of Vzz holds 1.09 electrons, and the two across it 1.66 each on average. These counts move charge from anions to cations, so they compare only between sites with like neighbours, and to about 0.03 electron. In our tests such counts followed large changes of a gradient, but not always those of about 10%.", "At Ag1, Ag2, F1 and F2, a coarser mesh of k-points may change the gradient by up to a quarter, or by 0.04 × 10²¹ V/m² where it is small.", "Where the asymmetry is near 1, Vzz's sign and axis say little."]}, "run_times": {"this_property": ["r²SCAN single point with electric field gradients, 2 runs (18 atoms): 20 s (360 k-points) and 38 s (756 k-points) on 16 vCPUs (AMD EPYC).", "r²SCAN single point (18 atoms, 360 k-points): 32 s on 16 vCPUs (AMD EPYC).", "Together these used 24 vCPU-minutes."]}}